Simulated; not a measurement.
{"formula": "Ca2LaBiO6", "space_group": "P2_1/c", "property": "band gap under pressure", "method": {"name": "r²SCAN, from cells of slightly less and more volume with the shape and atoms relaxed, at 0 K", "program": "dft", "known_error": "In our tests of r²SCAN on nine mostly stiff crystals without moments, the gap's dE/d ln V was on average 1.0 eV from the measured one and its dE/dP 7 meV per GPa, though a soft crystal's error per GPa can be many times that."}, "notes": ["The slopes leave out spin–orbit coupling, which can change them.", "The remaining notes are on the crystal's structure and ground state.", "The gap in r²SCAN is typically 20 to 30% too narrow, by our tests."], "values": {"gap_slope_with_pressure_meV_per_GPa": 28.1, "gap_slope_with_log_volume_eV": -3.26, "least_direct_gap_slope_with_log_volume_eV": -4.52, "hydrostatic_bulk_modulus_GPa": 116}, "structure": {"cell": {"a": 5.772, "b": 6.085, "c": 10.249, "beta": 124.9}, "sites": [["Ca", "4e", 0.2434, 0.0477, 0.7332], ["La", "2a", 0, 0, 0], ["Bi", "2d", 0.5, 0, 0.5], ["O", "4e", 0.1407, 0.0856, 0.2713], ["O", "4e", 0.2406, 0.6715, 0.0457], ["O", "4e", 0.4194, 0.2157, 0.09]], "relaxed_in": "r²SCAN", "starting_structure": "a guess, made by putting other elements into a known structure and scaling its cell"}, "ground_state": {"method": "r²SCAN", "program": "dft", "energy_above_hull_meV_per_atom": 53, "band_gap_eV": 2.54, "band_gap_with_spin_orbit_eV": 2.57, "magnetic_order": "none"}, "notes_on_the_results": {"notes": ["With 2% less and more volume (steps of 0.02 in ln V), and the shape and atoms relaxed, the pressure changes by +2.42 and −2.22 GPa, which is a bulk modulus of 116 GPa. Each 1% of volume changes a by 0.32%, b by 0.26% and c by 0.39%, and the angles too.", "The r²SCAN gap changes by +65 meV when squeezed and by −66 meV when stretched, so dE/d ln V is −3.26 eV and dE/dP is 28.1 meV per GPa.", "The least direct gap changes by +90 meV when squeezed and by −91 meV when stretched, so its dE/d ln V is −4.52 eV and its dE/dP is 38.9 meV per GPa.", "The remaining notes are on the crystal's structure and ground state.", "The crystal lies 53 meV per atom above another structure of this formula, one from our own calculations in space group P2_1."]}, "run_times": {"this_property": ["r²SCAN relaxation in a fixed cell, 7 runs (20 atoms, 140 k-points): from 12 s (1 step) to 29 s (4 steps) on 16 vCPUs (AMD EPYC), summing to 2.2 min.", "r²SCAN single point with band energies, 3 runs (20 atoms, 36 k-points): from 9 s (bands at 57 k-points) to 14 s (bands at 82 k-points) on 16 vCPUs (AMD EPYC), summing to 32 s.", "Together these used 45 vCPU-minutes."]}}